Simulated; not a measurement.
{"formula": "Sc4IrZnGa2", "space_group": "R-3m", "property": "surface energy and work function", "of": {"face": "(1 1 -2 0)", "termination": "Sc4IrZnGa2, with Sc4IrZnGa2 at 2.34 Å beneath it as cut"}, "method": {"name": "r²SCAN on a slab", "program": "dft", "known_error": "In our r²SCAN tests, work functions were 0.2 eV too low on average and up to 0.7 (37 faces of 16 crystals), and five elements' mean surface energies within 21% of measurement; compounds' are untested."}, "notes": ["The surface stress is rough: in our test on one face of a metal, it went from 0.8 to 1.9 N/m with the mesh and the thickness.", "The cut breaks 13.0 Sc–Ga (2.81 to 2.92 Å), 13.0 Sc–Sc (3.23 to 3.40 Å), 6.5 Sc–Ir (2.84 Å), 6.5 Sc–Zn (2.89 Å) and 6.5 Zn–Ga (3.25 Å) bonds per nm², for the two new faces together.", "The slab is bare and stoichiometric. A learned potential (PET-OMat) chose its cut and starting positions, from which r²SCAN relaxed it. A reconstruction may have been missed, and no other thickness was tried.", "The values leave out spin–orbit coupling."], "structure": {"cell": {"a": 4.676, "c": 22.815}, "sites": [["Sc", "6c", 0, 0, 0.1213], ["Sc", "6c", 0, 0, 0.3722], ["Ir", "3a", 0, 0, 0], ["Zn", "3b", 0, 0, 0.5], ["Ga", "6c", 0, 0, 0.2462]], "relaxed_in": "r²SCAN", "starting_structure": "a calculated one from the Alexandria database", "slab": {"atoms": 40, "thickness_A": 11.7, "surface_cell": {"a": 8.07, "b": 8.1, "gamma": 109.5}}}, "values": {"surface_energy_J_per_m2": 1.33, "work_function_eV": 3.94, "tensile_surface_stress_averaged_over_directions_N_per_m": 1.7, "outer_atoms_move_out_from_slab_middle_A": {"Sc": 0.07, "Ga": 0.38, "Zn": -0.06, "Ir": -0.43}}, "ground_state": {"method": "r²SCAN", "program": "dft", "energy_above_hull_meV_per_atom": 22, "magnetic_order": "none"}, "run_times": {"this_property": ["The learned potential PET-OMat, first guess at the structure, which DFT may not use (8 atoms): 10 s on 4 vCPUs (AMD EPYC).", "The learned potential PET-OMat, screening and relaxations of candidate slabs, 3 runs (at most 112 atoms): from 28 s (1 face) to 4.5 min (15 faces) on 16 vCPUs (AMD EPYC), summing to 5.6 min.", "r²SCAN relaxation in a fixed cell, 5 runs (cell with vacuum): from 19 s (16 atoms, 64 k-points, 4 steps) to 95 s (32 atoms, 40 k-points, 8 steps) on 16 vCPUs, summing to 4.9 min.", "r²SCAN single point, 8 runs: from 26 s (16 atoms, 144 k-points, cell with vacuum) to 2.8 min (24 atoms, 84 k-points, cell with vacuum) on 16 vCPUs (Intel Xeon), summing to 13 min.", "r²SCAN single point, 2 runs (8 atoms): 88 s (1,296 k-points) and 92 s (1,372 k-points) on 4 vCPUs (Intel Xeon).", "Together these used 6.4 vCPU-hours.", "These runs were for 5 cuts of its faces together."]}}